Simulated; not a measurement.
{"formula": "Y2Te3", "space_group": "R-3", "property": "Bader charges", "method": {"name": "r²SCAN+rVV10, with Bader's analysis of the density", "program": "our DFT code", "known_error": "In our tests on over 100 crystals, our DFT code's and VASP's mean charges of an element differed by 0.01 e in the median, and by about 0.3 e at most, in perchlorates, where our DFT code's match a calculation with all the electrons."}, "notes": ["A Bader charge is not an oxidation state: in a salt it's usually smaller, and in an alloy it also counts how the atoms share the space.", "Our own script averages the atoms' charges, and gives any maximum of the density on a bond between two like atoms of a non-metal or metalloid to those atoms.", "The values leave out spin–orbit coupling.", "The remaining notes are on the crystal's structure and ground state.", "The gap in r²SCAN+rVV10 is typically 20 to 30% too narrow, by our tests.", "With spin–orbit coupling a gap in r²SCAN+rVV10 is usually too narrow, so it needn't be nearer the real one than the gap without."], "caution": "The crystal's structure or ground state is in some doubt; see the notes after the results.", "values": {"mean_charges_e": {"Y": 1.86, "Te": -1.24}, "mean_basin_volumes_Å3": {"Y": 16.4, "Te": 48.2}}, "structure": {"cell": {"a": 7.543, "c": 21.632}, "sites": [["Y", "3a", 0, 0, 0], ["Y", "3b", 0, 0, 0.5], ["Y", "6c", 0, 0, 0.1758], ["Te", "18f", 0.0048, 0.3471, 0.7513]], "relaxed_in": "r²SCAN+rVV10", "starting_structure": "a calculated one from the Open Quantum Materials Database"}, "ground_state": {"method": "r²SCAN+rVV10", "program": "our DFT code", "energy_above_hull_meV_per_atom": 24, "magnetic_order": "none"}, "notes_on_the_results": {"notes": ["The remaining notes are on the crystal's structure and ground state.", "The crystal lies 24 meV per atom above another structure of this formula, one from the Materials Project in space group Fddd."]}, "run_times": {"this_property": ["Our DFT code, r²SCAN+rVV10 single point with Bader charges (10 atoms, 100 k-points): 28 s on 4 vCPUs (AMD EPYC)."]}}